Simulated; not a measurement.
{"title": "On fluorinated β-Ga₂O₃(010), with 11.6 F per nm², B(CH₃)₃ hands one CH₃ to one Ga atom, and leaves with one of the surface's halogen atoms", "sort": "barrier of a ligand exchange", "process": "A model of a step in thermal atomic layer etching. Materials and reagents are varied systematically, so this pair needn't be a known or workable etch.", "equation": "F* + B(CH₃)₃ → CH₃* + BF(CH₃)₂", "notation": "A star marks what is bound to the surface. Each gas is the one written molecule, though some would condense or form dimers, as those of Al and Ga do strongly.", "surface": "fluorinated β-Ga₂O₃(010), with 11.6 F per nm². The reacting atom is one of the top Ga atoms, chosen for its bonds to F. It starts with 3 F and 2 O as neighbours, of which no F is terminal. Only paths that hand the ligand to that atom were searched.", "series": [{"series": "On fluorides and fluorinated surfaces, B(CH₃)₃ hands one CH₃ to a metal atom, and leaves with one of the surface's halogen atoms", "what_changes": "the surface", "here": "fluorinated β-Ga₂O₃(010), with 11.6 F per nm²"}, {"series": "On fluorinated β-Ga₂O₃(010), with 11.6 F per nm², a reagent hands one CH₃ to one Ga atom, and leaves with one of the surface's halogen atoms", "what_changes": "the reagent", "here": "B(CH₃)₃"}, {"series": "On fluorinated β-Ga₂O₃(010), with 11.6 F per nm², M(CH₃)₃ hands one CH₃ to one Ga atom, and leaves with one of the surface's halogen atoms", "what_changes": "the central atom M", "here": "B"}, {"series": "On fluorinated β-Ga₂O₃(010), with 11.6 F per nm², BL₃ hands one L to one Ga atom, and leaves with one of the surface's halogen atoms", "what_changes": "the ligand L", "here": "CH₃"}], "method": {"slab": "The slab was cut from the bulk crystal, with 6 planes, of which the lowest 2 are held. Some of the top layer's O were each exchanged for two F, at places that were sought with the learned potential PET-MAD and ranked in r²SCAN+rVV10. Its back has the same ending, which is held too. For this record DFT relaxed all but the 48 held atoms of the slab's 136 (Ga₄₈O₅₆F₃₂), in a periodic cell of 11.59 by 12.21 Å at 104° (1.37 nm²) that is 27.5 Å high.", "dft": "Plane-wave PAW DFT, with a cutoff of 570 eV (around which the plane waves fade out), the Γ point alone, Gaussian smearing of 0.02 eV and a dipole correction. Each gas is one molecule in a box, at the same cutoff. Structures were converged on r²SCAN+rVV10's own forces, to 0.03 eV/Å unless a doubt says otherwise, by our optimiser, in which a learned potential only chooses the next point. Each energy is then a single point with a search for lower electronic states, magnetic ones included. The values in HSE06-D3(BJ), rev-vdW-DF2, RPBE and ωB97M-V are such single points on r²SCAN+rVV10's structures, and not those methods' own minima or saddles. RPBE has no dispersion term, so can put a state that dispersion binds, as it does a large adsorbed molecule, far too high.", "search": "Paths were searched with the potential PET-MAD (PET-MAD-S 1.6, learned from r²SCAN without spin), with D3(BJ) added. From 48 choices of reacting atoms it relaxed 206 poses with the bonds half made, tried to climb from 32 of them to saddles, and drove the bonds from 20 other starts, and found 47 paths, repeats included. The choices were of these sorts: B goes to a terminal F that isn't bonded to that Ga atom; B goes to a bridging F of the same Ga atom; B goes to a bridging F that isn't bonded to that Ga atom. 5 of the lowest paths were then tried in DFT. The record gives one that runs downhill from the gas if there is one, and otherwise the lowest, preferring those without side reactions. Each saddle has a negative curvature in DFT, and was followed down on both sides. A lower path, or another reaction altogether, may exist. Any barrier between the gas and the path's start wasn't searched for in DFT. Where a path's products lie above its saddle, it was ranked mostly by their energy in the potential. The potential also searched for deeper bound states, from about 30 starts in which the ligand had already passed. In r²SCAN+rVV10, none had a rise to the products over 0.1 eV above the path's largest.", "zero_point_terms": "They are harmonic, from the vibrations of 18 atoms at and around the reacting bonds, with all the others held. None is given for a value whose free molecule isn't wholly among those atoms.", "warnings": "The optimiser's points go through the program's interface for dynamics, which can warn of a trajectory's energy whenever the search jumps to an unrelated structure. A real change of electronic state at a given structure shows against its single point, and is then listed as a doubt."}, "known_errors": ["This sort missed our check against the temperatures at which chlorosilanes begin to exchange Cl for F on fluoride powders, which tests only an order. Over 14 cases, the path's highest point over the free reagent in r²SCAN+rVV10 put 16 of 22 like pairs (73%) in the measured order, where the mark was 75% and chance gives 50%. No other reagent or sort of surface was tested. Si(CH₃)₄, which doesn't react, lay above SiCl₄ on 5 of the 5 fluorides that have both values, where the mark was 5 of 6. No single step's measured barrier was found.", "A search with twice the effort and another seed led DFT to a highest saddle or a product over 0.1 eV lower in 8 of 28 repeated cases (by up to 1.19 eV), and to another sort of outcome in 3. On bare oxides alone, it found a lower one in 4 of 7. A finer k-mesh changed 14 cases' energies by 0.003 eV on average (0.4% of their mean size), and by at most 0.01.", "Molecules and crystals passed our check of the changes between like cases, against measured or tabulated enthalpies, which include the vibrations that these energies lack. r²SCAN+rVV10's mean errors, with their shares of the enthalpies' mean size, were 0.17 eV (5%) for 19 sublimations of halides, 0.10 eV (9%) for 13 gaseous dimers and adducts, 0.31 eV (33%) for 9 gas reactions that each exchange two to four F for Cl (half of it from InF₃ alone) and 0.33 eV (35%) for 4 reactions that form gaseous acetylacetonates. In the first two groups its values mostly lie above the enthalpies. On r²SCAN+rVV10's structures the four shares were 4, 8, 50 and 52% in HSE06-D3(BJ); 11, 10, 39 and 46% in rev-vdW-DF2; 43, 42, 41 and 53% in RPBE; 4, 5, 35 and 24% in ωB97M-V.", "Energies are electronic ones, extrapolated to no smearing, with no zero-point, thermal or entropy terms and no spin–orbit coupling. They hold for this slab and coverage, and the slab's size wasn't varied for this case."], "reacting_bonds": {"site_and_mechanism": "B goes to a bridging F of the same Ga atom", "bonds_to_form": ["C142–Ga125", "B137–F129"], "bonds_to_break": ["B137–C142"], "bonds_free_to_break_or_stay": ["F129–Ga125", "F129–Ga126"]}, "outcome": "One saddle was found on the path. The step's largest rise is from the path's end to the products apart.", "values": [{"quantity": "barrier", "definition": "The energy of the saddle less that of the adsorbed complex. The path itself starts 0.16 eV above the latter, and no barrier between those two was calculated.", "eV": {"r²SCAN+rVV10": 0.36, "HSE06-D3(BJ)": 0.3, "rev-vdW-DF2": 0.38, "RPBE": 0.43, "ωB97M-V": 0.37}, "agreement": "The slab's 4 methods with dispersion span 0.08 eV, or 22% of r²SCAN+rVV10's value.", "zero_point_term_to_add_eV": {"r²SCAN+rVV10": -0.01}}, {"quantity": "saddle's energy from the gas", "definition": "The energy of the saddle less that of the reactants apart. It's negative where the saddle lies below the gas's level.", "eV": {"r²SCAN+rVV10": -0.27, "HSE06-D3(BJ)": -0.19, "rev-vdW-DF2": -0.02, "RPBE": 1.06, "ωB97M-V": -0.19}, "agreement": "The slab's 4 methods with dispersion agree on the sign, and span 0.25 eV, or 93% of r²SCAN+rVV10's value. RPBE, without dispersion, has the opposite sign to r²SCAN+rVV10."}, {"quantity": "reverse barrier", "definition": "The energy of the saddle less that of the path's end.", "eV": {"r²SCAN+rVV10": 1.46, "HSE06-D3(BJ)": 1.47, "rev-vdW-DF2": 1.47, "RPBE": 1.51, "ωB97M-V": 1.53}, "agreement": "The slab's 4 methods with dispersion span 0.07 eV, or 5% of r²SCAN+rVV10's value.", "zero_point_term_to_add_eV": {"r²SCAN+rVV10": -0.02}}, {"quantity": "largest rise", "definition": "Each method's own largest rise from one state to a later one, between the reactants and the products, among the states that it calculated. In r²SCAN+rVV10 it's from the path's end to the products apart.", "eV": {"r²SCAN+rVV10": 1.2, "HSE06-D3(BJ)": 0.99, "rev-vdW-DF2": 0.83, "RPBE": 1.06, "ωB97M-V": 1.16}, "agreement": "The slab's 4 methods with dispersion span 0.37 eV, or 31% of r²SCAN+rVV10's value."}, {"quantity": "adsorption energy", "definition": "The energy of the adsorbed complex less that of the reactants apart. It's negative where the gas binds. That state is a chemically bound adduct, with B137–F134 formed. Only places near the reacting sites were searched.", "eV": {"r²SCAN+rVV10": -0.62, "HSE06-D3(BJ)": -0.49, "rev-vdW-DF2": -0.4, "RPBE": 0.63, "ωB97M-V": -0.56}, "agreement": "The slab's 4 methods with dispersion agree on the sign, and span 0.22 eV, or 35% of r²SCAN+rVV10's value. RPBE, without dispersion, has the opposite sign to r²SCAN+rVV10."}, {"quantity": "reaction energy", "definition": "The energy of the products apart less that of the reactants apart. It's negative where the step releases energy. The surface after was relaxed from this path's end, and may not be in its lowest form.", "eV": {"r²SCAN+rVV10": -0.52, "HSE06-D3(BJ)": -0.67, "rev-vdW-DF2": -0.65, "RPBE": -0.64, "ωB97M-V": -0.55}, "agreement": "The slab's 4 methods with dispersion agree on the sign, and span 0.15 eV, or 29% of r²SCAN+rVV10's value. RPBE, without dispersion, has the same sign as r²SCAN+rVV10."}, {"quantity": "reaction energy before anything leaves", "definition": "The energy of the path's end less that of the reactants apart.", "eV": {"r²SCAN+rVV10": -1.72, "HSE06-D3(BJ)": -1.66, "rev-vdW-DF2": -1.49, "RPBE": -0.45, "ωB97M-V": -1.71}, "agreement": "The slab's 4 methods with dispersion agree on the sign, and span 0.23 eV, or 13% of r²SCAN+rVV10's value. RPBE, without dispersion, has the same sign as r²SCAN+rVV10."}, {"quantity": "desorption energy of what leaves", "definition": "The energy of the products apart less that of the path's end. It includes the surface's relaxation afterwards, and no barrier to it was searched for.", "eV": {"r²SCAN+rVV10": 1.2, "HSE06-D3(BJ)": 0.99, "rev-vdW-DF2": 0.83, "RPBE": -0.19, "ωB97M-V": 1.16}, "agreement": "The slab's 4 methods with dispersion agree on the sign, and span 0.37 eV, or 31% of r²SCAN+rVV10's value. RPBE, without dispersion, has the opposite sign to r²SCAN+rVV10."}, {"quantity": "reaction energy once the surface has settled", "definition": "The same equation's energy, with the surface after in the lowest form that a separate search found for the ligand on that atom. It was relaxed by DFT, at a cutoff of 570 eV throughout, and no path to it was calculated. This record's doubts don't cover that form. In that form, 3 of the surface's own F have gone to new sites, and that state's energy includes this, on which the methods can differ much.", "eV": {"r²SCAN+rVV10": -0.59, "rev-vdW-DF2": -0.81, "RPBE": -1.0, "HSE06-D3(BJ)": -0.86, "ωB97M-V": -0.6}, "agreement": "The slab's 4 methods with dispersion agree on the sign, and span 0.27 eV, or 46% of r²SCAN+rVV10's value. RPBE, without dispersion, has the same sign as r²SCAN+rVV10."}], "rate_constants": {"about": "log₁₀ of rates in s⁻¹ over one saddle at one site, by harmonic transition-state theory. Each takes its method's energies, and r²SCAN+rVV10's quantum vibrations of the atoms that the zero-point terms cover, with those under 50 cm⁻¹ raised to that. The spread is that of the methods with dispersion. It isn't the whole error, since tunnelling, other paths, anharmonic motion and the other atoms' entropy are left out. None is given where a barrier is too low for the theory, or from a molecule that the method binds by under 3kT. They haven't been checked against measurements, and aren't rates of growth or etching.", "tables": [{"of": "From the adsorbed complex over the saddle. The molecule can desorb instead, so this doesn't rank gases by how readily they react. Another stretch of the step rises by more than this barrier, so the whole step can be slower.", "rates": [{"celsius": 150, "log10_per_second": {"r²SCAN+rVV10": 8.2, "HSE06-D3(BJ)": 8.8, "rev-vdW-DF2": 7.9, "RPBE": null, "ωB97M-V": 8.0}, "spread_in_decades": 0.9}, {"celsius": 250, "log10_per_second": {"r²SCAN+rVV10": 8.9, "HSE06-D3(BJ)": 9.5, "rev-vdW-DF2": 8.8, "RPBE": null, "ωB97M-V": 8.8}, "spread_in_decades": 0.7}, {"celsius": 350, "log10_per_second": {"r²SCAN+rVV10": 9.5, "HSE06-D3(BJ)": 10.0, "rev-vdW-DF2": 9.3, "RPBE": null, "ωB97M-V": 9.4}, "spread_in_decades": 0.7}]}, {"of": "Backwards from the path's end over the saddle. The molecule can desorb instead, so this doesn't rank gases by how readily they react.", "rates": [{"celsius": 150, "log10_per_second": {"r²SCAN+rVV10": -5.1, "HSE06-D3(BJ)": -5.2, "rev-vdW-DF2": -5.2, "RPBE": null, "ωB97M-V": -5.9}, "spread_in_decades": 0.8}, {"celsius": 250, "log10_per_second": {"r²SCAN+rVV10": -1.8, "HSE06-D3(BJ)": -1.9, "rev-vdW-DF2": -1.9, "RPBE": null, "ωB97M-V": -2.5}, "spread_in_decades": 0.7}, {"celsius": 350, "log10_per_second": {"r²SCAN+rVV10": 0.4, "HSE06-D3(BJ)": 0.3, "rev-vdW-DF2": 0.3, "RPBE": null, "ωB97M-V": -0.2}, "spread_in_decades": 0.6}]}]}, "states": {"about": "All of these are r²SCAN+rVV10's, unless a key names another method. An atom's number is its place in the cell, and a bonded neighbour is any atom within about 1.3 times the sum of the covalent radii, which at a saddle can be a mere contact. Energies count from the surface before the step, with any arriving gas far away. An imaginary wavenumber is from DFT's curvature along a direction that the optimiser's model gave, so its size is a lower limit. Stiff vibrations are the harmonic ones above 1300 cm⁻¹, of the atoms around the reacting bonds alone. A slab's gap and edges are those of the whole thin slab at its k-points, surface states and underside included, so they aren't the material's own. Where a molecule has no bound empty level, its LUMO is a state of its box. The dipole is the whole cell's, and is positive where its positive end is on top.", "in_order": [{"state": "the surface before the step", "is": "a minimum", "lengths_Å": {"F129–Ga125": 1.98, "F129–Ga126": 1.97}, "bonded_neighbours_Å": {"Ga125": "O102 1.85, O116 1.87, F109 1.93, F131 1.94, F129 1.98", "Ga126": "O101 1.85, O115 1.87, F110 1.93, F132 1.94, F129 1.97", "F129": "Ga126 1.97, Ga125 1.98"}, "bader_charges_e": {"Ga125": 2.11, "Ga126": 2.11, "F129": -0.74}, "gap_eV": {"r²SCAN+rVV10": 3.34, "HSE06-D3(BJ)": 4.58}, "band_edges_from_the_vacuum_eV": {"r²SCAN+rVV10": {"highest_filled": -8.92, "lowest_empty": -5.59}, "HSE06-D3(BJ)": {"highest_filled": -9.83, "lowest_empty": -5.24}}, "dipole_e_Å": 0.0}, {"state": "the arriving gas", "is": "a molecule of BC₃H₉", "lengths_Å": {"B137–C142": 1.57}, "stiff_vibrations_per_cm": [1315, 1450, 1465, 3000, 3055, 3098], "bonded_neighbours_Å": {"B137": "C146 1.57, C138 1.57, C142 1.57", "C142": "H145 1.09, H143 1.09, H144 1.10, B137 1.57"}, "bader_charges_e": {"B137": 2.08, "C142": -0.67}, "homo_lumo_gap_eV": {"r²SCAN+rVV10": 6.66, "HSE06-D3(BJ)": 7.56}}, {"state": "the adsorbed complex", "is": "a minimum off the path, the lowest that was found with the gas whole, which may lie at another site", "energy_eV": -0.62, "lengths_Å": {"B137–C142": 1.58, "B137–F134": 1.74, "H139–Ga125": 2.04}, "stiff_vibrations_per_cm": [1327, 1461, 1476, 3009, 3071, 3091], "bonded_neighbours_Å": {"Ga125": "O102 1.88, O116 1.89, F109 1.94, F131 2.00, F129 2.00", "F134": "B137 1.74, Ga118 1.83", "B137": "C142 1.58, C138 1.61, C146 1.61, F134 1.74", "H139": "C138 1.11", "C142": "H143 1.09, H145 1.09, H144 1.10, B137 1.58"}, "bader_charges_e": {"Ga125": 2.08, "F134": -0.76, "B137": 2.08, "H139": -0.1, "C142": -0.63, "sum over the atoms from the gas": 0.12}, "gap_eV": {"r²SCAN+rVV10": 2.32, "HSE06-D3(BJ)": 3.31}, "dipole_e_Å": 0.29, "other_bonds_since_the_reactants": "F134–B137 formed"}, {"state": "the path's start", "is": "a minimum", "energy_eV": -0.47, "lengths_Å": {"C142–Ga125": 2.74, "B137–F129": 2.51, "B137–C142": 1.58, "F129–Ga125": 2.05, "F129–Ga126": 1.92}}, {"state": "the saddle", "is": "a saddle", "energy_eV": -0.27, "lengths_Å": {"C142–Ga125": 2.06, "B137–F129": 1.59, "B137–C142": 1.86, "F129–Ga125": 2.55, "F129–Ga126": 1.86}, "angles_deg": {"B137–C142–Ga125": 92, "F129–Ga125–C142": 69, "C142–B137–F129": 100, "Ga125–F129–B137": 83, "Ga126–F129–B137": 144}, "imaginary_wavenumber_per_cm": 141, "stiff_vibrations_per_cm": [1407, 1425, 2943, 3026, 3176], "bonded_neighbours_Å": {"Ga125": "O116 1.86, O102 1.92, F109 2.02, F131 2.05, C142 2.06", "Ga126": "O115 1.81, O101 1.85, F129 1.86, F132 1.96, F110 1.96", "F129": "B137 1.59, Ga126 1.86", "B137": "C138 1.57, C146 1.58, C142 1.86, F129 1.59", "C142": "H145 1.08, H144 1.10, H143 1.11, B137 1.86, Ga125 2.06"}, "bader_charges_e": {"Ga125": 1.95, "Ga126": 2.1, "F129": -0.81, "B137": 2.07, "C142": -0.7}, "gap_eV": {"r²SCAN+rVV10": 3.21, "HSE06-D3(BJ)": 4.28}, "dipole_e_Å": 0.4}, {"state": "the path's end", "is": "a minimum", "energy_eV": -1.72, "lengths_Å": {"C142–Ga125": 1.93, "B137–F129": 1.53, "B137–C142": 4.24, "F129–Ga125": 4.47, "F129–Ga126": 1.93}, "stiff_vibrations_per_cm": [1439, 1467, 3032, 3115, 3155], "bonded_neighbours_Å": {"Ga125": "O116 1.85, O102 1.92, C142 1.93, F109 2.14, F131 2.22", "Ga126": "O115 1.83, O101 1.88, F132 1.89, F110 1.91, F129 1.93", "F129": "B137 1.53, Ga126 1.93", "B137": "F129 1.53, F133 1.62, C146 1.56, C138 1.57", "C142": "H144 1.09, H143 1.09, H145 1.09, Ga125 1.93"}, "bader_charges_e": {"Ga125": 1.76, "Ga126": 2.1, "F129": -0.81, "B137": 2.21, "C142": -0.38}, "gap_eV": {"r²SCAN+rVV10": 3.02, "HSE06-D3(BJ)": 4.09}, "dipole_e_Å": 0.3, "other_bonds_since_the_reactants": "F133–B137 formed"}, {"state": "the surface after the step", "is": "a minimum", "lengths_Å": {"C142–Ga125": 1.92}, "stiff_vibrations_per_cm": [1443, 1465, 3039, 3126, 3152], "bonded_neighbours_Å": {"Ga125": "O116 1.85, O102 1.93, C142 1.92, F109 2.10, F131 2.32", "Ga126": "O115 1.80, O101 1.83, F132 1.83, F110 1.83", "C142": "H144 1.09, H143 1.09, H145 1.09, Ga125 1.92"}, "bader_charges_e": {"Ga125": 1.75, "Ga126": 2.05, "C142": -0.38}, "gap_eV": {"r²SCAN+rVV10": 3.23, "HSE06-D3(BJ)": 4.22}, "band_edges_from_the_vacuum_eV": {"r²SCAN+rVV10": {"highest_filled": -8.76, "lowest_empty": -5.53}, "HSE06-D3(BJ)": {"highest_filled": -9.42, "lowest_empty": -5.21}}, "dipole_e_Å": -0.02}, {"state": "the leaving gas", "is": "a molecule of BC₂H₆F", "lengths_Å": {"B137–F129": 1.34}, "stiff_vibrations_per_cm": [1310], "bonded_neighbours_Å": {"F129": "B137 1.34", "B137": "F129 1.34, C138 1.56, C146 1.56"}, "bader_charges_e": {"F129": -0.85, "B137": 2.21}, "homo_lumo_gap_eV": {"r²SCAN+rVV10": 6.97, "HSE06-D3(BJ)": 7.81}}]}, "structures": {"about": "Positions in Å of the reacting groups and the atoms that hold them, with the vacuum along +z. The minima and saddles are r²SCAN+rVV10's. The slab is periodic in its plane, so two bonded atoms may be printed a cell apart.", "the path's start": "O101 7.27 0.00 13.61; O102 4.33 0.02 13.69; F109 5.70 2.14 14.81; F110 5.91 -2.16 14.79; O115 8.72 -2.12 14.84; O116 2.86 2.13 14.86; Ga125 4.26 0.96 15.32; Ga126 7.35 -0.93 15.21; F129 5.87 -0.05 16.07; F131 2.83 -0.02 16.26; F132 8.73 -0.02 16.25; F133 7.70 -4.08 16.46; B137 5.68 0.68 18.46; C138 4.95 -0.64 18.89; H139 3.96 -0.80 18.46; H140 5.56 -1.53 18.71; H141 4.82 -0.61 19.98; C142 4.89 1.88 17.82; H143 3.94 1.62 17.30; H144 4.47 2.52 18.60; H145 5.49 2.56 17.21; C146 7.17 0.93 18.86; H147 7.71 1.61 18.20; H148 7.15 1.42 19.85; H149 7.76 0.02 18.99", "the saddle": "O101 7.32 -0.03 13.63; O102 4.32 0.07 13.81; F109 5.72 2.12 14.82; F110 5.95 -2.11 14.82; O115 8.85 -2.19 14.86; O116 2.76 2.18 14.86; Ga125 4.12 1.06 15.45; Ga126 7.52 -1.01 15.19; F129 6.28 -0.06 16.20; F131 2.57 0.02 16.30; F132 8.86 -0.07 16.26; F133 7.71 -4.08 16.43; B137 5.59 0.02 17.64; C138 4.82 -1.34 17.85; H139 4.16 -1.64 17.04; H140 5.56 -2.14 17.98; H141 4.22 -1.31 18.76; C142 4.55 1.54 17.41; H143 3.58 2.04 17.23; H144 4.24 1.15 18.39; H145 5.25 2.36 17.51; C146 6.72 0.47 18.63; H147 7.24 1.38 18.32; H148 6.33 0.63 19.64; H149 7.48 -0.32 18.71", "the path's end": "O101 7.29 -0.07 13.74; O102 4.25 0.07 13.71; F109 5.75 2.17 14.76; F110 5.84 -1.96 14.85; O115 8.89 -2.24 14.89; O116 2.78 2.13 14.87; Ga125 4.11 0.96 15.40; Ga126 7.50 -1.11 15.29; F129 7.13 -1.91 17.01; F131 2.37 0.01 16.40; F132 8.66 0.02 16.25; F133 7.68 -4.17 16.42; B137 6.87 -3.33 17.53; C138 5.37 -3.73 17.36; H139 5.01 -3.58 16.33; H140 5.22 -4.79 17.61; H141 4.72 -3.15 18.01; C142 5.09 0.48 16.99; H143 4.71 1.11 17.80; H144 4.91 -0.56 17.25; H145 6.16 0.69 16.89; C146 7.67 -3.50 18.87; H147 7.22 -2.90 19.67; H148 7.66 -4.54 19.20; H149 8.72 -3.19 18.77"}, "run_times": ["search for a molecule's low forms with the learned potential OrbMol-v2, 2 runs (10 to 13 atoms): 18 to 21 s each on 8 vCPUs (AMD EPYC).", "search for the step's paths with the learned potential PET-MAD and D3(BJ) (149 atoms): 3,572 s on 16 vCPUs (Intel Xeon).", "r²SCAN+rVV10 relaxation, with the learned potential PET-MAD choosing the steps, 10 runs (136 to 149 atoms): 41 to 569 s each on 16 vCPUs (AMD EPYC, Intel Xeon).", "r²SCAN+rVV10 single point, with a search for lower electronic states, 13 runs (136 to 149 atoms): 73 to 335 s each on 16 vCPUs (AMD EPYC, Intel Xeon).", "r²SCAN+rVV10 relaxation of a molecule in the DFT code, with the learned potential PET-MAD choosing the steps, 3 runs (10 to 13 atoms): 72 to 124 s each on 8 vCPUs (AMD EPYC, Intel Xeon).", "r²SCAN+rVV10 single point of a molecule in the DFT code, with a search for lower electronic states, 5 runs (10 to 13 atoms): 42 to 78 s each on 8 vCPUs (AMD EPYC, AMD EPYC 9755, Intel Xeon).", "r²SCAN+rVV10 search for saddles and their ends in the DFT code, with the learned potential PET-MAD choosing the steps (149 atoms): 3,604 s on 16 vCPUs (Intel Xeon).", "rev-vdW-DF2 single point of a molecule in the DFT code, with a search for lower electronic states, 4 runs (10 to 13 atoms): 19 to 61 s each on 8 vCPUs (AMD EPYC, Intel Xeon).", "RPBE single point of a molecule in the DFT code, with a search for lower electronic states, 4 runs (10 to 13 atoms): 9 to 26 s each on 8 vCPUs (AMD EPYC, AMD EPYC 9755).", "HSE06-D3(BJ) single point of a molecule in the DFT code, with a search for lower electronic states, 4 runs (10 to 13 atoms): 22 to 54 s each on 8 vCPUs (AMD EPYC, AMD EPYC 9755).", "ωB97M-V single point of a molecule in the DFT code, with a search for lower electronic states, 2 runs (10 to 13 atoms): 58 to 197 s each on 8 vCPUs (AMD EPYC, Intel Xeon).", "rev-vdW-DF2 single point, with a search for lower electronic states, 3 runs (136 to 139 atoms): 44 to 89 s each on 16 vCPUs (AMD EPYC).", "RPBE single point, with a search for lower electronic states, 3 runs (136 to 139 atoms): 32 to 56 s each on 16 vCPUs (AMD EPYC).", "HSE06-D3(BJ) single point, with a search for lower electronic states, 3 runs (136 to 139 atoms): 14 to 20 s each on one H200.", "ωB97M-V single point, with a search for lower electronic states (136 atoms): 35 s on one H100.", "rev-vdW-DF2 single points on 4 structures in the DFT code, with a search for lower electronic states (149 atoms): 218 s on 16 vCPUs (AMD EPYC).", "RPBE single points on 4 structures in the DFT code, with a search for lower electronic states (149 atoms): 268 s on 16 vCPUs (Intel Xeon).", "HSE06-D3(BJ) single points on 4 structures in the DFT code, with a search for lower electronic states (149 atoms): 2,644 s on 16 vCPUs (Intel Xeon).", "ωB97M-V single points on 4 structures in the DFT code, with a search for lower electronic states (149 atoms): 6,438 s on 16 vCPUs (AMD EPYC).", "r²SCAN+rVV10 force constants by finite differences in the DFT code, 5 runs (136 to 149 atoms): 727 to 2,190 s each on 16 vCPUs (AMD EPYC, AMD EPYC 9755, Intel Xeon).", "r²SCAN+rVV10 force constants by finite differences in the DFT code, 2 runs (10 to 13 atoms): 142 to 253 s each on 8 vCPUs (AMD EPYC, AMD EPYC 9755).", "search for bound states with the learned potential PET-MAD and D3(BJ) (149 atoms): 364 s on 16 vCPUs (Intel Xeon).", "ωB97M-V single point, with a search for lower electronic states, 2 runs (136 to 139 atoms): 33 to 46 s each on one H200.", "search for low forms with the learned potential PET-MAD and D3(BJ) (139 atoms): 1,985 s on 16 vCPUs (AMD EPYC).", "r²SCAN+rVV10 relaxation of a molecule in the DFT code, with the learned potential OrbMol-v2 choosing the steps, 2 runs (10 to 13 atoms): 19 to 30 s each on 16 vCPUs (AMD EPYC).", "a run of the DFT code that needed more memory, 2 runs (10 to 13 atoms): 47 to 98 s each on 8 vCPUs (AMD EPYC).", "ωB97M-V single point of a molecule in the DFT code, with a search for lower electronic states, 2 runs (10 to 13 atoms): 16 to 26 s each on one H200."]}